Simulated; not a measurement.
{"formula": "PtO", "space_group": "P4_2/mmc", "property": "Seebeck coefficient against doping and temperature", "of": {"carriers": "holes"}, "method": {"name": "Boltzmann equation at a constant relaxation time, on HSE06's bands with spin–orbit coupling", "program": "The DFT code and BoltzTraP2 26.3.1", "known_error": "In our tests on five undoped semimetals at 300 K, it had the wrong sign in two, and missed the measured coefficients by 8 to 79 μV/K, while it gave another, Fe₂VAl, a false gap of about 1 eV. In later tests with the DFT code on ScAs and WSi₂, whose bands overlap by over 1 eV, it had the right signs, and missed their small coefficients by up to 7 μV/K. Our only test on a doped crystal whose bands overlap by over 0.1 eV in r²SCAN was Cu₃SbSe₄, which is really a semiconductor, and there it missed measured coefficients by up to 370 μV/K. Our tests had bands that were fitted to HSE06's levels at fewer k-points."}, "notes": ["Each mass is that of one parabolic band with as many holes and the same conductivity or Seebeck coefficient. Those are of the holes alone, and count the undoped crystal's own among them.", "The values without an axis are for grains of all orientations side by side.", "While one sign of carrier conducts, the coefficient depends on how the relaxation time changes with energy, and not on its length. The second set of values has scattering in proportion to the density of states, which in doped crystals missed measurements by more, nearly always falling short, and sometimes had the wrong sign.", "Doping only moves the Fermi level in the static crystal's bands, which is crude at 10²¹ per cm³. Phonon drag and polarons are left out, and whether the crystal can be so doped or so heated isn't calculated."], "caution": "Some of these results are doubtful; see the notes after them.", "values": {"net_doping_per_cm3": [1e+18, 1e+19, 1e+20, 1e+21], "seebeck_coefficient_microvolt_per_K": {"300 K": [397, 209, 82, 54], "600 K": [525, 332, 177, 111], "900 K": [496, 439, 268, 160]}, "seebeck_coefficient_with_scattering_by_density_of_states_microvolt_per_K": {"300 K": [336, 148, 16, 12], "600 K": [431, 236, 69, 22], "900 K": [474, 306, 127, 42]}, "seebeck_coefficient_by_axis_microvolt_per_K": {"a": {"300 K": [396, 207, 80, 56], "600 K": [523, 330, 176, 114], "900 K": [541, 441, 270, 165]}, "c": {"300 K": [415, 228, 100, 36], "600 K": [545, 352, 185, 59], "900 K": [76, 414, 239, 78]}}, "conductivity_over_relaxation_time_1e18_per_ohm_m_s": {"300 K": [0.073, 0.69, 5.0, 34], "600 K": [0.054, 0.53, 4.5, 34], "900 K": [0.056, 0.44, 4.0, 34]}, "conductivity_over_relaxation_time_by_axis_1e18_per_ohm_m_s": {"a": {"300 K": [0.1, 0.98, 6.9, 47], "600 K": [0.076, 0.74, 6.2, 48], "900 K": [0.076, 0.61, 5.6, 48]}, "c": {"300 K": [0.012, 0.12, 1.1, 8.2], "600 K": [0.011, 0.11, 1.0, 7.1], "900 K": [0.016, 0.092, 0.86, 5.7]}}, "undoped_seebeck_coefficient_microvolt_per_K": {"600 K": 253, "900 K": 121}, "undoped_seebeck_coefficient_with_scattering_by_density_of_states_microvolt_per_K": {"600 K": 755, "900 K": 475}, "undoped_seebeck_coefficient_by_axis_microvolt_per_K": {"a": {"600 K": 445, "900 K": 277}, "c": {"600 K": -610, "900 K": -507}}, "undoped_conductivity_over_relaxation_time_1e18_per_ohm_m_s": {"600 K": 0.00075, "900 K": 0.032}, "undoped_conductivity_over_relaxation_time_by_axis_1e18_per_ohm_m_s": {"a": {"600 K": 0.00092, "900 K": 0.038}, "c": {"600 K": 0.00041, "900 K": 0.019}}, "undoped_carriers_of_each_sign_per_cm3": {"600 K": 9200000000000000.0, "900 K": 4.5e+17}, "fermi_level_below_the_valence_band_top_eV": {"300 K": [-0.06, 0.01, 0.13, 0.34], "600 K": [-0.18, -0.06, 0.09, 0.32], "900 K": [-0.33, -0.16, 0.03, 0.29]}, "conductivity_mass_in_electron_masses": {"300 K": [0.39, 0.41, 0.57, 0.82], "600 K": [0.52, 0.53, 0.63, 0.83], "900 K": [0.64, 0.65, 0.7, 0.83]}, "seebeck_mass_in_electron_masses": {"300 K": [0.47, 0.48, 0.61, 1.8], "600 K": [0.64, 0.66, 0.84, 2.0], "900 K": [1.0, 1.0, 1.2, 2.2]}, "highest_power_factor_over_relaxation_time_1e10_W_per_m_K2_s": {"300 K": 10, "600 K": 42, "900 K": 87}, "doping_at_that_power_factor_per_cm3": {"300 K": 1e+21, "600 K": 1e+21, "900 K": 1e+21}, "seebeck_coefficient_at_that_power_factor_microvolt_per_K": {"300 K": 54, "600 K": 111, "900 K": 160}, "with_a_coefficient_of_at_least_100_microvolt_per_K": {"highest_power_factor_over_relaxation_time_1e10_W_per_m_K2_s": {"300 K": 3.4}, "doping_at_that_power_factor_per_cm3": {"300 K": 3e+19}, "seebeck_coefficient_at_that_power_factor_microvolt_per_K": {"300 K": 136}}, "gap_of_these_bands_eV": 0.97}, "structure": {"cell": {"a": 3.125, "c": 5.276}, "sites": [["Pt", "2c", 0, 0.5, 0], ["O", "2e", 0, 0, 0.25]], "relaxed_in": "r²SCAN", "starting_structure": "a calculated one from the Materials Project"}, "ground_state": {"method": "r²SCAN", "program": "dft", "energy_above_hull_meV_per_atom": 106, "magnetic_order": "none"}, "notes_on_the_results": {"notes": ["HSE06's levels were calculated at every k-point. A rough fit to them, from r²SCAN's bands, served only to choose the first of those k-points.", "The bands have a gap of 0.97 eV.", "Within 0.3 eV of their top, the valence bands have maxima at M (one valley). Valleys with a barrier of under 15 meV between them count as one. Where two bands cross, the interpolation can make the crossing look like a valley.", "The sums count the calculated bands' states within 1.2 eV of the band edges, with BoltzTraP2's limit on the Fermi function's argument (fd._FD_XMAX) set to 60. For the second set, our script finds the mean squared velocity at each energy in bins of 0.005 meV, on up to eight randomly shifted k-meshes.", "BoltzTraP2 interpolated the bands from 321 k-points that symmetry leaves distinct, and misses further points near the edges by about 1 meV. As a check, the sums were repeated with those further points in the interpolation, with other random shifts. That changes the given tables of Seebeck coefficients and conductivities by 1% or less, with a coefficient's size taken as at least 86 μV/K and at most 500.", "If the real crystal has a gap, even HSE06 may leave it too narrow or closed, since the structure was relaxed without one, which can move the bonds that set it.", "The undoped crystal's own electrons and holes change the coefficient by 10 μV/K or more up to 10¹⁸ per cm³ at 900 K, and the second set's often at heavier doping and lower temperature too. Those values hang on the gap, and on giving electrons and holes the same relaxation time.", "The undoped values hang on the gap, and the coefficient above all on the assumption that electrons and holes have the same relaxation time. At 600 K they hold only for a perfect crystal, since a real one's defects can outnumber so few carriers. At 300 K so few carriers cross the gap that they aren't given.", "The highest power factor is sought among the dopings of 10¹⁷ to 10²¹ per cm³ that give the coefficient the carriers' own sign, and leave the Fermi level within 0.5 eV of the gap. At 300, 600 and 900 K it is still rising at one of those limits. At 300 K its coefficient is under 100 μV/K in size, so the carriers' own conduction of heat would leave a poor thermoelectric.", "The remaining notes are on the crystal's structure and ground state.", "The ground state's bands, in r²SCAN, touch or overlap only slightly, and that functional can close a real gap.", "Spin–orbit coupling takes the ground state's density of states at the Fermi level from 0.12 to 0.10 per eV per atom."]}, "run_times": {"this_property": ["r²SCAN+SOC single point with band energies, 3 runs (4 atoms, 968 k-points): from 8 s (bands at 84 k-points) to 9 s (bands at 178 k-points) on 16 vCPUs (AMD EPYC), summing to 25 s.", "r²SCAN+SOC single point with band energies, 4 runs (4 atoms, 968 k-points): from 16 s (bands at 24 k-points) to 17 s (bands at 41 k-points) on 4 vCPUs (AMD EPYC), summing to 65 s.", "Gaussian-process model of a hybrid's correction to the bands, 5 runs: 1 s each on 4 vCPUs (Intel Xeon), summing to 5 s.", "HSE06+SOC single point with band energies, 4 runs (4 atoms, 128 k-points, light settings): from 17 s (bands at 28 k-points) to 21 s (bands at 20 k-points) on 16 vCPUs (AMD EPYC), summing to 75 s.", "HSE06+SOC single point with band energies, 2 runs (4 atoms, 128 k-points, bands at 232 k-points, light settings): 70 to 72 s each on 16 vCPUs (Intel Xeon).", "HSE06+SOC single point with band energies (4 atoms, 128 k-points, bands at 2 k-points, light settings): 62 s on 4 vCPUs (Intel Xeon).", "BoltzTraP2, band interpolation and Boltzmann transport, 2 runs (4 atoms, 4 bands): 12 s (321 irreducible k-points) and 12 s (353 irreducible k-points) on 4 vCPUs (AMD EPYC).", "BoltzTraP2, band interpolation and search for valleys (4 atoms, 4 bands, 321 irreducible k-points): 4 s on 4 vCPUs (AMD EPYC).", "Together these used 75 vCPU-minutes."]}}